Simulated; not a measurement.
{"formula": "Co2ZnGe", "space_group": "P4/mmm", "property": "magnetic ground state among collinear orders", "method": {"name": "r²SCAN", "program": "dft", "known_error": "On metals of V to Ni other than oxides and halides in our tests, it told rightly whether a magnet has a net moment or is an antiferromagnet in 82 of 96, made strong magnets' net moments 14% too large on average, and gave moments to 13 of 22 that have no magnetic order. Its competing phases and elements may have used any of our builds. Put on one zero, their energies agreed within 0.13 meV per atom in nine of ten, but about one magnetic run in fifty ended in another state."}, "notes": ["The moments are spins alone, and a site's is that within a sphere whose radius is about 0.4 of its atom's shortest bond.", "r²SCAN puts the magnetic metals Cr, Fe and Co too low in energy beside many of their compounds, so one that has been made can seem unstable, most of all where that element is among its competing phases.", "Plain r²SCAN's moments in the antiferromagnetic metals that we tested were about right where the measured ones are large, but 1 to 2 μB too high where those are about 2 μB or less. Plain r²SCAN also gives moments, small or large, to many metals that have no magnetic order."], "caution": "Some of these results are doubtful; see the notes after them.", "structure": {"cell": {"a": 2.838, "c": 5.777}, "sites": [["Co", "2g", 0, 0, 0.2658], ["Zn", "1c", 0.5, 0.5, 0], ["Ge", "1d", 0.5, 0.5, 0.5]], "relaxed_in": "r²SCAN", "starting_structure": "a calculated one from the Open Quantum Materials Database"}, "values": {"magnetic_order": "antiferromagnetic", "kind_of_order_is_decided_in_this_method": true, "net_moment_μB_per_formula_unit": 0.0, "site_moments_μB": {"Co": [0.75, -0.75]}, "list_of_orders": [{"order": "the ground state's order (spins opposed in none of the Co–Co pairs at 2.68 Å, half at 2.85 Å and none at 3.06 Å)", "energy_meV_per_magnetic_atom": -21}, {"order": "spins opposed in all of the Co–Co pairs at 2.68 Å, none at 2.85 Å and all at 3.06 Å", "energy_meV_per_magnetic_atom": -13.0}, {"order": "spins opposed in none of the Co–Co pairs at 2.68 Å, all at 2.85 Å and none at 3.06 Å", "energy_meV_per_magnetic_atom": -6.9}, {"order": "spins opposed in none of the Co–Co pairs at 2.68 Å, half at 2.85 Å and all at 3.06 Å", "energy_meV_per_magnetic_atom": -4.1}, {"order": "parallel spins", "energy_meV_per_magnetic_atom": 0}]}, "ground_state": {"method": "r²SCAN", "program": "dft", "energy_above_hull_meV_per_atom": 88}, "notes_on_the_results": {"notes": ["By their coarse meshes of k-points, the list's energies can be several meV off.", "Another structure of this formula, one from the Materials Project in space group Fm-3m, lies 38 meV per atom below the crystal.", "Spins are parallel out to 2.71 Å, and opposed in half of the Co–Co pairs at 2.84 Å and in none at 3.07 Å. The spins form alternating (100) layers, 2.8 Å apart.", "This is the lowest state found from 13 collinear starts. The list's distances and energies, per Co, are from rougher runs with fewer k-points, on the structure relaxed from parallel spins. With the two compared states relaxed and with the full k-points, this state lies 27 meV per Co below parallel spins. The list leaves out further states, from −3.4 up.", "In its magnetic order, a distortion strains the crystal by up to 1.5%, which is averaged out in the structure that is given."]}}